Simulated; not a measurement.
{"formula": "Ca2CdSnCl8", "space_group": "P2/m", "property": "spin–orbit splittings at the band edges", "method": {"name": "r²SCAN with spin–orbit coupling", "program": "dft", "known_error": "In our tests on 11 semiconductors with no atom heavier than tellurium, r²SCAN's split-off energies were typically 5% under the measured ones (in Carrier and Wei, arXiv:cond-mat/0403409), while its gaps are usually too narrow, and its spin splittings have had only one test against measurement (Sakano et al., arXiv:1205.3005)."}, "notes": ["The bands, and so the gap, were made self-consistent with spin–orbit coupling, with no atom moved.", "The crystal has an inversion, which with time reversal keeps every level twofold, so no band's spins are split.", "Coordinates of k are in the reciprocal axes of the conventional cell.", "The remaining notes are on the crystal's structure and ground state.", "The gap of a halide in r²SCAN+rVV10 is typically 25 to 35% too narrow, by our tests."], "values": {"r²SCAN_gap_without_the_coupling_eV": 3.62, "r²SCAN_gap_with_the_coupling_eV": 3.58, "valence_top_at": "zone-boundary point k = (0.5, 0.5, 0)", "conduction_bottom_at": "zone-boundary point k = (0.5, 0, 0)", "valence_spin_splitting_meV": 0, "valence_spin_splitting_coefficient_α_eV_Å": 0, "conduction_spin_splitting_meV": 0, "conduction_spin_splitting_coefficient_α_eV_Å": 0}, "structure": {"cell": {"a": 6.145, "b": 8.269, "c": 6.436, "beta": 89.96}, "sites": [["Ca", "2i", 0, 0.2433, 0], ["Cd", "1g", 0.5, 0, 0.5], ["Sn", "1h", 0.5, 0.5, 0.5], ["Cl", "2m", 0.2463, 0, 0.1635], ["Cl", "2n", 0.2356, 0.5, 0.1443], ["Cl", "4o", 0.2597, 0.233, 0.6549]], "relaxed_in": "r²SCAN+rVV10", "starting_structure": "a calculated one from the Alexandria database"}, "ground_state": {"method": "r²SCAN+rVV10", "program": "dft", "energy_above_hull_meV_per_atom": 35, "magnetic_order": "none"}, "notes_on_the_results": {"notes": ["Without the coupling, neither edge is a threefold level that lies clear of the other bands, so no split-off energy is given."]}, "run_times": {"this_property": ["r²SCAN single point, 2 runs (12 atoms): 8 s (36 k-points) and 25 s (108 k-points) on 4 vCPUs (Intel Xeon).", "r²SCAN single point with band energies (12 atoms, 36 k-points, bands at 74 k-points): 10 s on 16 vCPUs (Intel Xeon).", "r²SCAN single point with band energies, 2 runs (12 atoms, 36 k-points): 14 s (bands at 10 k-points) and 25 s (bands at 40 k-points) on 4 vCPUs (Intel Xeon).", "r²SCAN+SOC single point with band energies (12 atoms, 36 k-points, with a search for the band edges over many further k-points): 36 s on 16 vCPUs (Intel Xeon).", "Together these used 17 vCPU-minutes."]}}